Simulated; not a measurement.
{"series": "Atoms on a site of P, beside another of the same in the same plane of atoms, in monolayer phosphorene", "what_changes": "what is put in", "about": "These values are gathered from the members' own records, and the series may have further members that aren't given here. A pair of members is compared in the methods that have both. The methods disagree on it if two put it in opposite orders, each by more than any stated margin, and it's otherwise too close to tell if one is within that margin. Signs are counted likewise. A percentage is null where the mean size is within the margin. Agreement between methods doesn't show that they're right.", "quantities": [{"quantity": "the neutral defect's formation energy, with every element from its own phase, in eV", "methods_and_checks": ["Plane-wave DFT, of single defects or pairs in free-standing monolayers, in cells of 72 to 252 sites at Γ, with no spin–orbit coupling. Each charge's lowest shape and spin was searched for, and charged cells are corrected to a lone defect. HSE06, r²SCAN+rVV10 and rev-vdW-DF2 are relaxed on their own lattices. The screened hybrid, whose exact exchange follows the sheet's screening, is a single point on HSE06's structure. X_Y is X on a site of Y, v a vacancy, ad an adatom and i an interstitial. The levels missed their lab check, by about 15% of the gap against 12 that were measured on substrates, and ordered those no better than chance. HSE06's type of doping was right in 24 of 26 cases. No formation energy was checked against a measurement."], "members": [{"member": "C_P–C_P", "note": "The defect overlaps its images, so this value depends on the cell's size. In r²SCAN+rVV10 it moves by +0.13 eV from Γ to the zone's boundary. At the charge 0 the same atoms were 0.3 eV lower as another defect, in HSE06, which isn't counted. The defect bends or strains the whole cell, so its energies depend on the cell's size, and a substrate would change them.", "HSE06": 3.75, "r²SCAN+rVV10": 3.55, "rev-vdW-DF2": 3.38}, {"member": "N_P–N_P", "note": "The defect overlaps its images, so this value depends on the cell's size. In r²SCAN+rVV10 it moves by +0.13 eV from Γ to the zone's boundary.", "HSE06": 1.89, "r²SCAN+rVV10": 1.6, "rev-vdW-DF2": 1.41}, {"member": "O_P–O_P", "note": "At the charge 0 the same atoms were 0.3 eV lower as another defect, in HSE06, which isn't counted.", "HSE06": -3.46, "r²SCAN+rVV10": -3.81, "rev-vdW-DF2": -3.86}, {"member": "F_P–F_P", "note": "At the charge 0, r²SCAN+rVV10 has another shape or spin than HSE06, and rev-vdW-DF2 starts from that. At the charge 0 the same atoms were 0.9 eV lower as another defect, in HSE06, which isn't counted.", "HSE06": -3.54, "r²SCAN+rVV10": -3.99, "rev-vdW-DF2": -3.92}, {"member": "Cl_P–Cl_P", "HSE06": 0.68, "r²SCAN+rVV10": -0.01, "rev-vdW-DF2": -0.18}], "agreement": {"margin": 0.1, "all methods": {"on_each_member's_sign": {"agree": 4, "disagree": 1}, "on_each_pair's_order": {"agree": 9, "disagree": 0, "too_close_to_tell": 1}}, "r²SCAN+rVV10 against HSE06": {"on_each_member's_sign": {"agree": 4, "disagree": 0, "too_close_to_tell": 1}, "on_each_pair's_order": {"agree": 9, "disagree": 0, "too_close_to_tell": 1}, "mean_difference": -0.396, "mean_absolute_difference_as_percent_of_the_mean_size": 14.9, "mean_absolute_difference_in_changes_between_members_as_percent_of_their_mean_size": 5.7}, "rev-vdW-DF2 against HSE06": {"on_each_member's_sign": {"agree": 4, "disagree": 1}, "on_each_pair's_order": {"agree": 9, "disagree": 0, "too_close_to_tell": 1}, "mean_difference": -0.498, "mean_absolute_difference_as_percent_of_the_mean_size": 18.7, "mean_absolute_difference_in_changes_between_members_as_percent_of_their_mean_size": 5.4}}}, {"quantity": "the (+1/0) level, in eV above the middle of each method's own gap", "methods_and_checks": ["Plane-wave DFT, of single defects or pairs in free-standing monolayers, in cells of 72 to 252 sites at Γ, with no spin–orbit coupling. Each charge's lowest shape and spin was searched for, and charged cells are corrected to a lone defect. HSE06, r²SCAN+rVV10 and rev-vdW-DF2 are relaxed on their own lattices. The screened hybrid, whose exact exchange follows the sheet's screening, is a single point on HSE06's structure. X_Y is X on a site of Y, v a vacancy, ad an adatom and i an interstitial. The levels missed their lab check, by about 15% of the gap against 12 that were measured on substrates, and ordered those no better than chance. HSE06's type of doping was right in 24 of 26 cases. No formation energy was checked against a measurement."], "members": [{"member": "C_P–C_P", "note": "No such level was found in or near the gap."}, {"member": "N_P–N_P", "note": "No such level was found in or near the gap."}, {"member": "O_P–O_P", "note": "No such level was found in or near the gap."}, {"member": "F_P–F_P", "note": "HSE06's gap is 1.60 eV. At the charge 0, r²SCAN+rVV10 has another shape or spin than HSE06, and rev-vdW-DF2 starts from that. At the charge 0 the same atoms were 0.9 eV lower as another defect, in HSE06, which isn't counted.", "HSE06": -0.99, "screened hybrid": -0.93, "r²SCAN+rVV10": -0.78, "rev-vdW-DF2": -0.64}, {"member": "Cl_P–Cl_P", "note": "HSE06's gap is 1.60 eV. At the charge +1 the same atoms were 0.3 eV lower as another defect, in HSE06, which isn't counted.", "HSE06": -0.98, "screened hybrid": -0.95, "r²SCAN+rVV10": -0.84, "rev-vdW-DF2": -0.72}], "agreement": {"margin": 0.1, "all methods": {"on_each_member's_sign": {"agree": 2, "disagree": 0}, "on_each_pair's_order": {"agree": 0, "disagree": 0, "too_close_to_tell": 1}}, "screened hybrid against HSE06": {"on_each_member's_sign": {"agree": 2, "disagree": 0}, "on_each_pair's_order": {"agree": 0, "disagree": 0, "too_close_to_tell": 1}, "mean_difference": 0.045, "mean_absolute_difference_as_percent_of_the_mean_size": 4.6, "mean_absolute_difference_in_changes_between_members_as_percent_of_their_mean_size": null}, "r²SCAN+rVV10 against HSE06": {"on_each_member's_sign": {"agree": 2, "disagree": 0}, "on_each_pair's_order": {"agree": 0, "disagree": 0, "too_close_to_tell": 1}, "mean_difference": 0.175, "mean_absolute_difference_as_percent_of_the_mean_size": 17.8, "mean_absolute_difference_in_changes_between_members_as_percent_of_their_mean_size": null}, "rev-vdW-DF2 against HSE06": {"on_each_member's_sign": {"agree": 2, "disagree": 0}, "on_each_pair's_order": {"agree": 0, "disagree": 0, "too_close_to_tell": 1}, "mean_difference": 0.305, "mean_absolute_difference_as_percent_of_the_mean_size": 31.0, "mean_absolute_difference_in_changes_between_members_as_percent_of_their_mean_size": null}}}, {"quantity": "the (0/-1) level, in eV above the middle of each method's own gap", "methods_and_checks": ["Plane-wave DFT, of single defects or pairs in free-standing monolayers, in cells of 72 to 252 sites at Γ, with no spin–orbit coupling. Each charge's lowest shape and spin was searched for, and charged cells are corrected to a lone defect. HSE06, r²SCAN+rVV10 and rev-vdW-DF2 are relaxed on their own lattices. The screened hybrid, whose exact exchange follows the sheet's screening, is a single point on HSE06's structure. X_Y is X on a site of Y, v a vacancy, ad an adatom and i an interstitial. The levels missed their lab check, by about 15% of the gap against 12 that were measured on substrates, and ordered those no better than chance. HSE06's type of doping was right in 24 of 26 cases. No formation energy was checked against a measurement."], "members": [{"member": "C_P–C_P", "note": "HSE06's gap is 1.60 eV. At the charge 0 the same atoms were 0.3 eV lower as another defect, in HSE06, which isn't counted.", "HSE06": 0.61, "screened hybrid": 0.56, "r²SCAN+rVV10": 0.57, "rev-vdW-DF2": 0.62}, {"member": "N_P–N_P", "note": "HSE06's gap is 1.60 eV. At the charge -1 the carrier is lower when spread over the cell in HSE06, where a higher state that holds it is counted. In HSE06 the charge -1 is never the lowest (negative U).", "HSE06": 1.18, "screened hybrid": 0.92, "r²SCAN+rVV10": 0.82, "rev-vdW-DF2": 0.99}, {"member": "O_P–O_P", "note": "No such level was found in or near the gap."}, {"member": "F_P–F_P", "note": "HSE06's gap is 1.60 eV. At the charge 0, r²SCAN+rVV10 has another shape or spin than HSE06, and rev-vdW-DF2 starts from that. At the charge 0 the same atoms were 0.9 eV lower as another defect, in HSE06, which isn't counted.", "HSE06": 0.4, "screened hybrid": 0.36, "r²SCAN+rVV10": 0.37, "rev-vdW-DF2": 0.43}, {"member": "Cl_P–Cl_P", "note": "HSE06's gap is 1.60 eV.", "HSE06": 0.29, "screened hybrid": 0.23, "r²SCAN+rVV10": 0.24, "rev-vdW-DF2": 0.3}], "agreement": {"margin": 0.1, "all methods": {"on_each_member's_sign": {"agree": 4, "disagree": 0}, "on_each_pair's_order": {"agree": 6, "disagree": 0}}, "screened hybrid against HSE06": {"on_each_member's_sign": {"agree": 4, "disagree": 0}, "on_each_pair's_order": {"agree": 6, "disagree": 0}, "mean_difference": -0.102, "mean_absolute_difference_as_percent_of_the_mean_size": 16.5, "mean_absolute_difference_in_changes_between_members_as_percent_of_their_mean_size": 23.3}, "r²SCAN+rVV10 against HSE06": {"on_each_member's_sign": {"agree": 4, "disagree": 0}, "on_each_pair's_order": {"agree": 6, "disagree": 0}, "mean_difference": -0.12, "mean_absolute_difference_as_percent_of_the_mean_size": 19.4, "mean_absolute_difference_in_changes_between_members_as_percent_of_their_mean_size": 34.7}, "rev-vdW-DF2 against HSE06": {"on_each_member's_sign": {"agree": 4, "disagree": 0}, "on_each_pair's_order": {"agree": 6, "disagree": 0}, "mean_difference": -0.035, "mean_absolute_difference_as_percent_of_the_mean_size": 9.7, "mean_absolute_difference_in_changes_between_members_as_percent_of_their_mean_size": 22.9}}}]}